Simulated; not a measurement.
{"material": "amorphous SiO₂/largely crystalline HfO₂ with an oxide layer of 50% Be and 50% Cs", "family": "dipole layers between amorphous silica and largely crystalline hafnia", "design": {"dopant": "Cs", "codopant": "Be", "share": 50}, "added_cations_1e14_per_cm2": {"Be": 3.63, "Cs": 3.63}, "method": "Learned potentials made this structure. NEP89 quenched the two films, and PET-MAD relaxed them, and then, with every mass set to 25 u, melted the middle of the stack at 5000 K, held it at 3200 K for 4.5 ps, cooled it to 1400 K in 9 ps and then to 100 K, and relaxed it. r²SCAN at 500 eV (PAW, Γ point, dipole correction) then relaxed it for up to 12 steps, towards 0.12 eV/Å. Atoms tagged 0 stayed where the potentials put them, and those tagged 2 moved as one body. The undoped stacks' and crystalline oxides' values were calculated beforehand in the DFT code, with the same PAW files. A threshold shift is the vacuum step of a blank, which is the same stack with a layer of HfO₂, less this stack's.", "check_against_measurements": "This method missed its check: for six elements, differences between mean shifts were 0.32 V off, where 0.25 was allowed and predicting no change gives 0.44. That supports a large change's direction, and not its size. The other quantities are unchecked. No measured shift was compared for Be. No measured shift was compared for Cs.", "limits": "There is no silicon channel, gate metal or fixed charge, and the layer was put at the interface by hand. The potentials have no explicit long-range electrostatics. PET-MAD's energies favour large dipoles more than r²SCAN's do, so it probably exaggerates differences between layers. The slab's free faces can set its gap. The melt's height is fixed by an assumed volume for each oxide, which the added thickness mostly repeats.", "note": "This is one small glass. Its step scatters from glass to glass by 0.6 to 1.2 V, depending on the layer, so only the mean of many is a prediction. A state's shares are as the DFT code divides it among the atoms, and another division would give other shares.", "zero_of_the_shifts": "The blank only adds HfO₂ to HfO₂, which should shift nothing, yet its vacuum step lies 0.26 ± 0.05 V from that of the stack with no layer, for an unknown cause. So the zero of these shifts is unsure by about that much, and those from the blank were mostly more negative than the measured ones.", "threshold_shift_of_all_cells_V": {"mean": -1.373, "standard_error": 0.101, "cells": 124, "mean_from_the_stack_with_no_layer": -1.105}, "r2SCAN": {"vacuum_step_hafnia_less_silica_eV": -0.309, "slab_gap_eV": 4.052, "highest_filled_state_shares": {"O": 0.93, "Si": 0.0, "Hf": 0.05, "Cs": 0.01, "Be": 0.0}, "lowest_empty_state_shares": {"O": 0.66, "Si": 0.16, "Hf": 0.03, "Cs": 0.13, "Be": 0.01}, "threshold_shift_V": -1.105, "largest_force_left_eV_per_angstrom": 0.073, "dopants": {"Be": {"effective_coordination_number": 3.18, "oxygen_bond_angstrom": 1.564, "share_of_its_oxygens_on_Si": 0.42, "share_of_its_oxygens_on_Hf": 0.58}, "Cs": {"effective_coordination_number": 5.85, "oxygen_bond_angstrom": 3.141, "share_of_its_oxygens_on_Si": 0.57, "share_of_its_oxygens_on_Hf": 0.48}}, "Si_O_Si_bridges": 44, "oxygens_on_one_Si": 8, "O_O_bonds": 0}, "structure_from_the_learned_potentials": {"cell_angstrom": [10.5, 10.5, 29.0], "elements": "O O O O O Si Si O Si Si Si O Si Si O O O Si O Si Si O O Si Si Si O O O O O Si O O O O O O O O Si O O O Si O O O O O O O O Si O O O Si Si O Si Si Si O Si O Si O O O O O Hf O O O Hf O Hf O O O O O O O Hf O O O Hf Hf O O O O Hf O O O O O O Hf Hf O Hf O Hf O O Hf O O Hf Hf O O Hf O Hf O Hf O Hf O Hf O O Hf O Hf O O Hf O O O O O O O Hf Hf Cs O O O O Cs Cs Be Be Be O O Be Cs", "tags": "10101100000011110010110100110001001100111010000101011100101101001011011021122222121211221221222121211111111222211122211221121112221212122121121111111111111111", "positions_angstrom": [[9.969, 7.5, 10.67], [6.463, 9.793, 5.182], [8.434, 6.019, 12.155], [7.145, 3.904, 5.563], [5.952, 5.179, 12.405], [9.298, 0.821, 8.928], [5.062, 9.721, 6.02], [4.737, 3.018, 6.106], [2.286, 0.317, 6.1], [1.471, 7.931, 7.369], [6.609, 5.971, 8.455], [3.157, 4.156, 7.836], [2.208, 5.795, 11.569], [9.754, 5.977, 11.199], [1.237, 8.161, 8.936], [4.749, 3.209, 13.604], [5.326, 6.929, 8.081], [5.747, 4.28, 6.298], [2.504, 7.273, 12.119], [3.699, 2.698, 7.296], [0.326, 8.771, 10.1], [3.248, 4.806, 12.281], [3.79, 0.089, 5.464], [4.749, 4.091, 12.282], [8.681, 3.822, 6.131], [6.807, 9.943, 8.449], [9.857, 10.01, 9.719], [4.126, 8.646, 10.714], [4.597, 8.189, 5.91], [6.177, 4.528, 7.849], [0.676, 4.201, 8.475], [4.004, 2.28, 10.072], [8.748, 3.639, 7.751], [8.982, 10.395, 5.243], [0.628, 5.489, 11.967], [6.821, 5.926, 10.035], [1.889, 9.407, 6.811], [8.011, 6.479, 7.735], [9.732, 2.214, 9.683], [7.666, 0.762, 8.905], [2.155, 4.278, 9.079], [4.516, 2.015, 8.515], [3.277, 9.814, 12.896], [9.978, 0.842, 7.459], [9.97, 1.032, 5.843], [5.452, 10.163, 7.559], [8.366, 7.775, 5.42], [2.491, 2.984, 10.001], [2.732, 6.909, 7.116], [1.398, 9.365, 11.162], [0.962, 0.732, 5.236], [3.068, 3.94, 17.644], [3.777, 1.052, 11.032], [2.84, 8.821, 11.719], [9.45, 2.54, 5.484], [2.49, 1.681, 6.973], [6.39, 7.701, 11.926], [7.912, 9.303, 5.761], [5.698, 8.931, 11.102], [6.538, 9.034, 9.729], [9.066, 6.73, 6.475], [6.894, 6.202, 11.618], [4.341, 6.862, 6.771], [4.889, 5.607, 5.866], [1.904, 3.816, 16.483], [9.337, 5.275, 5.793], [9.737, 3.712, 9.015], [5.786, 10.216, 12.047], [0.046, 7.358, 6.805], [2.334, 5.63, 9.959], [9.373, 4.836, 10.115], [7.828, 9.237, 7.395], [9.539, 9.373, 22.278], [9.61, 7.544, 17.213], [6.883, 2.053, 19.177], [0.152, 0.623, 21.998], [6.871, 7.622, 23.369], [5.72, 2.373, 23.808], [4.28, 2.371, 22.288], [2.911, 9.364, 23.751], [9.336, 9.177, 20.117], [0.467, 5.873, 23.814], [4.732, 5.223, 15.421], [5.72, 5.876, 23.808], [1.197, 7.192, 18.728], [1.502, 9.232, 19.926], [6.872, 4.124, 23.374], [2.91, 5.868, 23.762], [3.526, 0.636, 18.211], [0.153, 4.121, 22.002], [9.537, 2.373, 22.281], [2.899, 7.675, 19.692], [2.874, 0.621, 21.803], [5.4, 4.121, 21.992], [2.911, 2.363, 23.767], [4.142, 7.651, 18.094], [9.538, 5.873, 22.277], [4.237, 2.315, 20.148], [0.468, 2.37, 23.818], [7.325, 6.755, 15.71], [9.273, 2.355, 20.168], [1.828, 9.293, 17.08], [2.581, 3.652, 15.042], [3.889, 9.314, 17.04], [10.369, 5.811, 18.13], [8.549, 10.162, 17.751], [0.187, 9.088, 18.281], [5.401, 7.619, 21.983], [4.283, 5.869, 22.288], [2.877, 7.609, 21.802], [8.159, 2.377, 23.746], [7.51, 7.464, 19.861], [9.104, 4.074, 18.089], [1.01, 4.57, 19.25], [1.62, 7.618, 23.387], [1.618, 4.118, 23.394], [8.127, 4.123, 21.789], [7.088, 7.901, 17.893], [5.552, 6.48, 16.602], [8.127, 0.627, 21.789], [6.868, 0.624, 23.372], [0.244, 0.63, 18.808], [2.296, 0.53, 19.781], [8.159, 9.374, 23.739], [2.975, 3.982, 19.615], [9.027, 6.121, 19.771], [8.532, 0.508, 19.595], [2.875, 4.111, 21.81], [0.469, 9.371, 23.815], [4.284, 9.369, 22.28], [4.68, 8.219, 15.65], [1.62, 0.619, 23.39], [0.924, 2.57, 16.867], [0.156, 7.624, 21.993], [7.415, 4.216, 19.281], [5.72, 9.373, 23.801], [8.159, 5.877, 23.741], [4.064, 9.538, 20.17], [8.13, 7.621, 21.786], [6.811, 9.775, 19.682], [3.65, 5.831, 20.148], [5.398, 0.623, 21.986], [0.146, 2.749, 18.707], [5.346, 0.709, 19.26], [7.1, 9.481, 14.479], [0.889, 5.118, 16.53], [1.665, 2.401, 20.01], [6.43, 4.895, 17.757], [4.956, 3.373, 10.836], [1.766, 7.22, 14.928], [7.69, 3.913, 15.111], [8.12, 7.401, 16.816], [4.339, 0.219, 12.155], [4.039, 4.025, 14.773], [6.505, 5.868, 20.147], [5.736, 10.257, 17.443], [7.07, 9.52, 17.96], [1.42, 1.944, 12.882]]}, "structure_after_r2SCAN": {"cell_angstrom": [10.5, 10.5, 29.0], "elements": "O O O O O Si Si O Si Si Si O Si Si O O O Si O Si Si O O Si Si Si O O O O O Si O O O O O O O O Si O O O Si O O O O O O O O Si O O O Si Si O Si Si Si O Si O Si O O O O O Hf O O O Hf O Hf O O O O O O O Hf O O O Hf Hf O O O O Hf O O O O O O Hf Hf O Hf O Hf O O Hf O O Hf Hf O O Hf O Hf O Hf O Hf O Hf O O Hf O Hf O O Hf O O O O O O O Hf Hf Cs O O O O Cs Cs Be Be Be O O Be Cs", "tags": "10101100000011110010110100110001001100111010000101011100101101001011011021122222121211221221222121211111111222211122211221121112221212122121121111111111111111", "positions_angstrom": [[9.943, 7.489, 10.682], [6.463, 9.793, 5.182], [8.378, 5.975, 12.144], [7.145, 3.904, 5.563], [5.882, 5.08, 12.449], [9.31, 0.81, 8.936], [5.062, 9.721, 6.02], [4.737, 3.018, 6.106], [2.286, 0.317, 6.1], [1.471, 7.931, 7.369], [6.609, 5.971, 8.455], [3.157, 4.156, 7.836], [2.17, 5.758, 11.612], [9.707, 5.962, 11.204], [1.226, 8.144, 8.936], [4.582, 2.982, 13.562], [5.326, 6.929, 8.081], [5.747, 4.28, 6.298], [2.481, 7.225, 12.187], [3.699, 2.698, 7.296], [0.328, 8.745, 10.118], [3.162, 4.745, 12.367], [3.79, 0.089, 5.464], [4.652, 4.002, 12.343], [8.681, 3.822, 6.131], [6.807, 9.943, 8.449], [9.879, 10.003, 9.725], [4.112, 8.584, 10.734], [4.597, 8.189, 5.91], [6.177, 4.528, 7.849], [0.676, 4.201, 8.475], [3.977, 2.242, 10.072], [8.748, 3.639, 7.751], [8.982, 10.395, 5.243], [0.578, 5.468, 11.97], [6.774, 5.872, 10.039], [1.889, 9.407, 6.811], [8.011, 6.479, 7.735], [9.74, 2.209, 9.679], [7.677, 0.752, 8.908], [2.155, 4.251, 9.089], [4.516, 2.015, 8.515], [3.305, 9.78, 12.907], [9.978, 0.842, 7.459], [9.97, 1.032, 5.843], [5.452, 10.163, 7.559], [8.366, 7.775, 5.42], [2.457, 2.923, 9.97], [2.732, 6.909, 7.116], [1.403, 9.308, 11.189], [0.962, 0.732, 5.236], [2.918, 3.216, 17.92], [3.795, 0.979, 10.99], [2.843, 8.762, 11.765], [9.45, 2.54, 5.484], [2.49, 1.681, 6.973], [6.321, 7.612, 11.922], [7.912, 9.303, 5.761], [5.689, 8.882, 11.112], [6.524, 9.027, 9.727], [9.066, 6.73, 6.475], [6.82, 6.106, 11.638], [4.341, 6.862, 6.771], [4.889, 5.607, 5.866], [1.779, 3.087, 16.74], [9.337, 5.275, 5.793], [9.737, 3.706, 9.014], [5.798, 10.152, 12.071], [0.046, 7.358, 6.805], [2.343, 5.58, 10.004], [9.35, 4.831, 10.1], [7.828, 9.237, 7.395], [9.262, 8.58, 22.561], [9.364, 6.761, 17.478], [6.631, 1.278, 19.468], [-0.125, -0.17, 22.282], [6.594, 6.83, 23.652], [5.442, 1.58, 24.092], [4.003, 1.578, 22.572], [2.634, 8.571, 24.034], [9.069, 8.382, 20.391], [0.19, 5.08, 24.098], [4.52, 4.612, 15.661], [5.443, 5.083, 24.092], [0.937, 6.393, 19.027], [1.241, 8.442, 20.19], [6.595, 3.33, 23.658], [2.633, 5.075, 24.046], [3.245, -0.136, 18.502], [-0.124, 3.328, 22.285], [9.26, 1.58, 22.564], [2.643, 6.883, 19.977], [2.597, -0.172, 22.087], [5.123, 3.328, 22.276], [2.634, 1.57, 24.05], [3.884, 6.885, 18.362], [9.261, 5.08, 22.56], [3.954, 1.515, 20.434], [0.191, 1.577, 24.101], [7.086, 6.114, 15.938], [9.032, 1.582, 20.424], [1.549, 8.478, 17.318], [2.479, 2.949, 15.282], [3.599, 8.571, 17.347], [10.156, 5.016, 18.344], [8.263, 9.388, 18.027], [-0.062, 8.294, 18.549], [5.124, 6.826, 22.266], [4.005, 5.076, 22.571], [2.6, 6.816, 22.086], [7.882, 1.584, 24.03], [7.271, 6.681, 20.138], [8.901, 3.276, 18.29], [0.775, 3.769, 19.466], [1.343, 6.825, 23.671], [1.341, 3.325, 23.677], [7.85, 3.33, 22.073], [6.824, 7.14, 18.171], [5.343, 5.819, 16.892], [7.85, -0.166, 22.072], [6.591, -0.169, 23.655], [-0.014, -0.162, 19.051], [2.03, -0.253, 20.078], [7.882, 8.581, 24.022], [2.715, 3.196, 19.894], [8.747, 5.287, 19.977], [8.27, -0.265, 19.872], [2.598, 3.318, 22.093], [0.192, 8.578, 24.099], [4.007, 8.576, 22.564], [4.426, 7.543, 15.922], [1.343, -0.174, 23.673], [0.79, 1.846, 17.115], [-0.122, 6.831, 22.277], [7.224, 3.49, 19.543], [5.443, 8.58, 24.085], [7.882, 5.084, 24.024], [3.794, 8.75, 20.445], [7.852, 6.828, 22.07], [6.55, 9.002, 19.964], [3.386, 5.043, 20.428], [5.121, -0.17, 22.27], [-0.092, 1.944, 18.931], [5.09, -0.058, 19.553], [6.654, 8.948, 14.765], [0.76, 4.398, 16.754], [1.398, 1.618, 20.264], [6.268, 4.204, 18.007], [4.873, 3.357, 10.859], [1.658, 6.451, 15.068], [7.44, 3.241, 15.427], [7.878, 6.707, 17.075], [4.36, 0.19, 12.156], [3.862, 3.493, 14.898], [6.262, 5.088, 20.44], [5.471, 9.498, 17.741], [6.792, 8.755, 18.265], [1.359, 1.692, 12.886]]}, "run_times": ["melt and quench of 2 cells with the learned potential PET-MAD, 64 runs (158 atoms): 2,095 to 4,221 s each on 4 vCPUs (AMD EPYC, Intel Xeon).", "r²SCAN relaxation, 125 runs (158 atoms): 93 to 1,151 s each on 16 vCPUs (AMD EPYC, Intel Xeon).", "HSE06 single point, 4 runs (158 atoms): 336 to 896 s each on 16 vCPUs (AMD EPYC, Intel Xeon)."]}